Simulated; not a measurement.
{"formula": "TaCoIrZn", "space_group": "F-43m", "property": "magnetic moments under pressure", "method": {"name": "r²SCAN, from cells of slightly less and more volume with the shape and atoms relaxed, at 0 K", "program": "dft", "known_error": "In our tests of r²SCAN on three strongly magnetic metals, the net moment's fall with pressure was within 12% of the measured one in two of them, but three times too small in YFe₂, and in 29 crystals whose d ln m/d ln V was 1 or more, another meta-GGA found no magnetic order in half, and typically differed by a factor of two in the rest."}, "notes": ["The values leave out spin–orbit coupling.", "The remaining notes are on the crystal's structure and ground state.", "r²SCAN can give a metal moments that are too large, or that the real one lacks, and can choose the wrong order."], "caution": "The crystal's structure or ground state is in some doubt; see the notes after the results.", "structure": {"cell": {"a": 6.087}, "sites": [["Ta", "4a", 0, 0, 0], ["Co", "4c", 0.25, 0.25, 0.25], ["Ir", "4d", 0.75, 0.75, 0.75], ["Zn", "4b", 0.5, 0.5, 0.5]], "relaxed_in": "r²SCAN", "starting_structure": "a calculated one from the Open Quantum Materials Database"}, "values": {"log_moment_slope_with_log_volume": 1.15, "hydrostatic_bulk_modulus_GPa": 230}, "ground_state": {"method": "r²SCAN", "program": "dft", "energy_above_hull_meV_per_atom": 0, "magnetic_order": "antiferromagnetic"}, "notes_on_the_results": {"notes": ["With 2% less and more volume (steps of 0.02 in ln V), and the shape and atoms relaxed, in the same magnetic order, the pressure changes by +4.81 and −4.38 GPa, which is a bulk modulus of 230 GPa.", "The integral of the spin density's size, which is 0.49 μB per atom, changes by −2.31% when squeezed and by +2.29% when stretched, so d ln m/d ln V is 1.15.", "The remaining notes are on the crystal's structure and ground state.", "In its magnetic order, a distortion strains the crystal by up to 0.3%, which is averaged out in the structure that is given."]}, "run_times": {"this_property": ["r²SCAN relaxation in a fixed cell, 5 runs (8 atoms, 768 k-points, spin-polarised, 1 step): 11 to 48 s each on 16 vCPUs, summing to 2.1 min."]}}